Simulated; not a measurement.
{"formula": "BaNdGaO4", "space_group": "P2_12_12_1", "property": "electronic permittivity and Born charges", "method": {"name": "HSE06 perturbation theory, with the ions held, on the structure from r²SCAN", "program": "our DFT code", "known_error": "In our tests of HSE06 on 19 crystals without moments, the electronic permittivity was typically 2% from the measured one, and at worst 35% too low, but no tested crystal had 4f in the core."}, "notes": ["The indices and the reflectance, at normal incidence, hold well below the gap and above the vibrations, and the polarisability is by Clausius and Mossotti's relation. A single permittivity is a mean over directions, and the single index and the reflectance follow from the mean electronic permittivity. The principal indices are listed lowest first, and the birefringence is their spread.", "Tensors have x along a and y in the plane of a and b, and a Born tensor is that of the atom at its site's listed position, with a row for each direction of the field. An element's sites are numbered in the structure's order.", "The structure's stability wasn't tested in HSE06.", "The remaining notes are on the crystal's structure and ground state.", "Nd is calculated as trivalent, with its 4f electrons held in the core, so their moment and levels are left out. Its PAW file is pslibrary's, regenerated with an added f projector that was set by agreement with VASP.", "The gap in r²SCAN is usually too narrow, but the 4f levels that are left out, above all Pr's and Tb's, can really lie inside a wide gap, and make the real one narrower still."], "caution": "Some of these results are doubtful; see the notes after them.", "structure": {"cell": {"a": 5.861, "b": 7.113, "c": 9.942}, "sites": [["Ba", "4a", 0.0058, 0.0797, 0.4211], ["Nd", "4a", 0.0136, 0.2476, 0.7996], ["Ga", "4a", 0.0134, 0.5347, 0.4172], ["O", "4a", 0.0009, 0.9017, 0.9227], ["O", "4a", 0.1648, 0.7504, 0.4707], ["O", "4a", 0.2436, 0.4469, 0.3036], ["O", "4a", 0.2445, 0.9859, 0.183]], "relaxed_in": "r²SCAN", "starting_structure": "a measured one from the Crystallography Open Database"}, "values": {"electronic_permittivity": 3.87, "refractive_index": 1.97, "principal_refractive_indices": [1.957, 1.97, 1.971], "birefringence": 0.014, "reflectance_below_the_gap": 0.106, "electronic_polarisability_Å3_per_formula_unit": 12.1, "electronic_permittivity_tensor": [[3.83, 0, 0], [0, 3.89, 0], [0, 0, 3.88]], "born_charges_e": [{"site": "Ba", "mean": 2.72, "tensor": [[2.74, -0.07, 0.02], [-0.13, 2.81, 0.09], [-0.01, 0.11, 2.6]]}, {"site": "Nd", "mean": 4.0, "tensor": [[3.71, -0.01, 0.1], [0.11, 4.14, 0.09], [0.15, 0.15, 4.15]]}, {"site": "Ga", "mean": 2.79, "tensor": [[3.02, 0.08, -0.06], [0.09, 2.5, 0.18], [-0.06, 0.16, 2.85]]}, {"site": "O1", "mean": -2.37, "tensor": [[-1.96, 0.02, 0.07], [0, -2.37, -0.31], [0.01, -0.27, -2.79]]}, {"site": "O2", "mean": -2.34, "tensor": [[-2.21, -0.06, 0.42], [-0.18, -2.52, -0.06], [0.41, -0.06, -2.3]]}, {"site": "O3", "mean": -2.42, "tensor": [[-2.62, 0.33, 0.44], [0.31, -2.35, -0.33], [0.47, -0.25, -2.28]]}, {"site": "O4", "mean": -2.37, "tensor": [[-2.67, 0.1, -0.38], [-0.03, -2.21, 0.16], [-0.35, 0.13, -2.24]]}]}, "ground_state": {"method": "r²SCAN", "program": "our DFT code", "energy_above_hull_meV_per_atom": 0, "magnetic_order_without_4f_moments": "none"}, "notes_on_the_results": {"notes": ["The field's k-mesh was a little too coarse. So HSE06's response is corrected by two thirds of the change that r²SCAN shows from that mesh to a converged one, since HSE06's electronic permittivity changed by about that share in our tests. Uncorrected, the mean electronic permittivity is 3.83."]}, "run_times": {"this_property": ["Our DFT code, HSE06 single point (28 atoms, 8 k-points): 97 s on 16 vCPUs (Intel Xeon).", "Our DFT code, HSE06 DFPT permittivity and Born charges with their ground state (28 atoms, 8 k-points): 19 min on 16 vCPUs (Intel Xeon).", "Our DFT code, r²SCAN DFPT permittivity and Born charges with their ground state, 2 runs (28 atoms): 2.1 min (24 k-points, 96-point k-mesh for the field's response in a reduced basis) and 2.5 min (8 k-points) on 16 vCPUs.", "Together these used 6.8 vCPU-hours."]}}